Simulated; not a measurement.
{"step": "Sc(CH3C(O)CHC(CH2)O)(acac)* → Sc(acac)* + CH3C(O)CHC(CH2)O*", "abbreviations": {"acac": "acetylacetonate, C5H7O2"}, "face": "ScSi(010)", "about": "Part of a network of reactions for the thermal atomic layer deposition of ScSi on itself. The slab was cut from the crystal at rev-vdW-DF2's lattice (a = 3.975, b = 9.870, c = 3.658 Å), and is 7.6 Å thick, with its lowest 50% of atoms held and Sc and Si outermost. In rev-vdW-DF2 it had the lowest surface energy of 26 endings of 9 low-index faces that aren't polar, each in its smallest cell, at chemical potentials midway between those of the film's equilibria with its two neighbouring solids. In rev-vdW-DF2's tests of this slab with Cl, CO and an adatom, a finer k-mesh than the energies' moved an energy of adsorption by up to 0.01 eV (0.6%), a wider cell (where the site was the same) by 0.007 eV (0.3%), and more held layers by 0.02 eV (1.1%), where the percentages are of those energies' mean size. Its low work function can bring the program's warning of density in the vacuum, but 7.5 Å more vacuum moved the energies of HN(CH₃)₂, CH₃ and Br by at most 0.001 eV (0.1% of their binding).", "method": "Plane-wave PAW DFT in our DFT code. rev-vdW-DF2 made the structures and vibrations, from starts that learned potentials proposed, and r²SCAN+rVV10, optB88-vdW and RPBE are single points on those structures. optB88-vdW is close kin to rev-vdW-DF2, so their agreement shows little, and RPBE has no dispersion, so it binds large fragments too weakly. A star marks what is adsorbed. Each fragment is alone in its cell on a clean face, where a film that grows is crowded and rough. Energies are electronic, with no zero-point energy unless they say so. The slab is Sc44Si44, with its lowest 44 atoms held, in a cell of 1.60 nm² by 25 Å, with a dipole correction. Its k-mesh is 2×2 shifted for structures and 2×2 shifted for energies, which are extrapolated from a Gaussian smearing of 0.2 eV. Each energy had a search for lower electronic states. rev-vdW-DF2's also tested for a magnet, and the other methods have spin only where it found one. Wavenumbers are with the slab held still, so by the reduced mass the stretch of a bond to one of its atoms is too low, by up to about half where that atom is much the lighter. Reactants and products are each at their lowest found, and apart, from runs that aren't among those timed here. Atoms count as bonded within 1.22 times the sum of their covalent radii plus 0.1 Å, and hollows of different stacking aren't told apart.", "search": "The learned potential PET-MAD began 64 scans, and refined the lowest. DFT tried 1 of the lowest paths, and a lower one may exist. Moves between sites and conformers are taken to be faster than the step. One calculator jumped between all these structures, which is the likely cause of any warning on its trajectory's energy.", "known_errors": ["Against 15 barriers of small molecules on Ru, Rh, Ir and NiAl, derived from measurements (three are those of functionals that match molecular beams, one of them RPBE), the mean absolute error was 0.41 eV (46% of the mean size) in rev-vdW-DF2, 0.50 (55%) in r²SCAN+rVV10, 0.35 (39%) in optB88-vdW and 0.16 (18%) in RPBE. On average rev-vdW-DF2 put the 7 from the gas 0.56 eV (77%) too low, the 5 splittings on the surface 0.29 eV (31%) too low and the 3 recombinations 0.28 eV (22%) too high. In rev-vdW-DF2, 29 differences between them of over 0.2 eV (0.87 on average) were 58% off, and 86% had the right sign. So rev-vdW-DF2 missed our pass mark (0.2 eV and 25%, with differences under 50% off and 85% right in sign). RPBE met it. Trends between faces are barely tested. No measured case had a halogen, a precursor or a large ligand, or was on Mo or a silicide.", "In all 26 whole reactions that were checked against tabulated enthalpies (of metal halides, carbonyls and RuO₄), all four methods put the way from the gaseous precursor to the film too far uphill, by a mean 1.6 to 1.9 eV a molecule (47% to 57% of the mean size). Their spread doesn't show this error, and how it's shared among the steps is unknown.", "A random 162 steps were searched again on PET-MAD alone, about three times as hard and from another seed. In rev-vdW-DF2 its top was over 0.1 eV lower (about 14% of a typical barrier) in 24, and that much higher in 11. Only 10 of the lower ones were converged saddles that lead to the products, and those were at most 0.5 eV lower.", "As a test of the program alone, VASP made r²SCAN+rVV10 single points on the same structures for 1099 steps of smaller fragments without spin. Its barriers differed from our DFT code's by a mean 0.004 eV (0.6% of their mean size), and by at most 0.03."], "outcome": "On the lowest proposed path DFT couldn't converge this step's saddle, so the barrier is only an estimate, which may be too high or too low. The top is no stationary point: DFT relaxed it with its reacting coordinates held where PET-MAD's path was highest, and with springs on any other bond within the adsorbate that was about to part. Its distances from the slab were held too, as a first relaxation slid away from that point or was otherwise unsound. ", "reaction_energy_eV": {"rev-vdW-DF2": 1.77, "r²SCAN+rVV10": 1.78, "optB88-vdW": 1.82, "RPBE": 1.51, "range": "0.31 eV, 18% of their mean size (0.05 eV without RPBE)", "signs": "agree"}, "in_rev-vdW-DF2": {"apart": {"Sc(CH3C(O)CHC(CH2)O)(acac)*": "Sc to 4 Sc and 1 Si; C to 1 Sc; O to 1 Sc (×4)", "Sc(acac)*": "Sc to 4 Sc and 1 Si; O to 1 Sc (×2)", "CH3C(O)CHC(CH2)O*": "C to 1 Sc; O to 1 Sc (×2)"}, "at_the_top": {"bonds_to_the_slab_Å": {"Sc1–Si(s)": [2.67], "Sc1–Sc(s)": [2.99, 3.08], "C2–Sc(s)": [2.39], "O6–Sc(s)": [2.04], "O14–Sc(s)": [2.0], "O20–Sc(s)": [2.26], "C23–Sc(s)": [2.62, 2.63], "O28–Sc(s)": [2.12]}, "own_bonds_Å": {"C2–C5": 1.41, "C5–O6": 1.32, "C5–C7": 1.46, "C7–C9": 1.38, "C9–C10": 1.51, "C9–O14": 1.31, "C15–C19": 1.5, "Sc1–O20": 2.0, "C19–O20": 1.39, "C19–C21": 1.38, "C21–C23": 1.46, "C23–C24": 1.52, "Sc1–O28": 1.94, "C23–O28": 1.43}, "bader_charge_e": -2.07, "bader_charges_e": {"Sc1": 1.49, "C2": -0.3, "C5": 0.65, "O6": -1.23, "C7": -0.11, "C9": 0.63, "C10": 0.0, "O14": -1.24, "C15": -0.03, "C19": 0.42, "O20": -1.23, "C21": -0.09, "C23": 0.16, "C24": 0.02, "O28": -1.19}, "work_function_eV": {"clean": 2.94, "with_it": 2.92}, "d_band_centre_of_the_bonded_atoms_when_clean_eV": 1.38, "largest_move_of_a_slab_atom_Å": 0.27, "wavenumbers_cm-1": "50 61 71 74 88 102 111 124 136 144 192 192 215 216 224 240 249 256 263 266 279 309 316 344 371 373 420 429 476 510 532 534 556 613 641 645 665 697 763 788 815 848 870 937 955 990 994 1003 1006 1009 1026 1048 1139 1169 1193 1249 1291 1325 1343 1349 1352 1380 1385 1404 1417 1426 1433 1448 1473 1533 1535 2709 2878 2913 2920 2947 2963 2992 2997 3011 3026 3027 3068 3103"}}, "notes": ["Whatever has over nine atoms other than H is in a wider cell than the rest. Each energy is taken against its own cell's clean slab."], "run_times": ["a search for a fragment's poses with the learned potential PET-MAD (116 atoms): 1,931 s on 16 vCPUs (AMD EPYC).", "a search for a step's saddles with the learned potential PET-MAD (116 atoms): 2,852 s on 16 vCPUs (AMD EPYC).", "rev-vdW-DF2 search for a saddle and its ends in our DFT code, with the learned potential PET-MAD choosing the steps (116 atoms): 2,010 s on 16 vCPUs (Intel Xeon).", "rev-vdW-DF2 relaxation of a slab in our DFT code (88 atoms): 95 s on 16 vCPUs (Intel Xeon).", "rev-vdW-DF2 single point on a slab in our DFT code, with a search for lower electronic states, 3 runs (88 to 116 atoms): 84 to 332 s each on 16 vCPUs (AMD EPYC, Intel Xeon).", "r²SCAN+rVV10 single point on a slab in our DFT code, with a search for lower electronic states, 2 runs (88 to 116 atoms): 126 to 248 s each on 16 vCPUs (AMD EPYC, Intel Xeon).", "optB88-vdW single point on a slab in our DFT code, with a search for lower electronic states, 2 runs (88 to 116 atoms): 48 to 89 s each on 16 vCPUs (Intel Xeon).", "RPBE single point on a slab in our DFT code, with a search for lower electronic states, 2 runs (88 to 116 atoms): 27 to 42 s each on 16 vCPUs (AMD EPYC).", "rev-vdW-DF2 relaxation of a held top in our DFT code, with the learned potential PET-MAD choosing the steps (116 atoms): 140 s on 16 vCPUs (AMD EPYC).", "rev-vdW-DF2 force constants of an adsorbate by finite differences in our DFT code, 5 runs (116 atoms): 684 to 1,136 s each on 16 vCPUs (AMD EPYC, Intel Xeon)."]}